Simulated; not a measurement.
{"formula": "GeAsSe", "space_group": "Pnna", "property": "point defect", "of": {"defect": "Br on Se's site"}, "method": {"name": "HSE06 supercell at one k-point, with the atoms relaxed from where r²SCAN+rVV10 left them after a search in PBEsol, and corrected for its size, with r²SCAN+rVV10's changes of energy in a larger supercell of 96 atoms", "program": "VASP 6.6.1, with our DFT code for the band gap and the permittivities, and pydefect 0.10.1 for the correction", "known_error": "Twenty donors' levels were 0.13 eV from measured ones on average, but the eight deeper than 0.1 eV were 0.3 off and the worst 1.2; those tests had no larger supercell and no relaxation in the hybrid."}, "notes": ["Charges from +1 to −1 were calculated, in a supercell of 48 atoms whose images lie 10.2 Å apart. There, at one mean-value k-point, away from Γ, VASP relaxed ten defect structures with PBEsol, and then, with r²SCAN+rVV10, the best at each charge that the defect held. A relaxation stops, often at its first step in the second functional, once it is predicted to gain under 4 meV more in the first or 8 meV in the second, and that gain is counted. One that runs out of steps may have up to 50 meV left. The size correction (after Kumagai and Oba) uses a static permittivity of 7.4 to 12.9 by axis.", "Only the nearest neighbours are listed, so longer bonds may be left out.", "The remaining notes are on the crystal's structure and ground state.", "The gap in r²SCAN+rVV10 is typically 20 to 30% too narrow, by our tests."], "structure": {"cell": {"a": 5.085, "b": 10.188, "c": 11.907}, "sites": [["Ge", "4c", 0.25, 0, 0.2343], ["Ge", "4d", 0.7052, 0.25, 0.25], ["As", "8e", 0.0785, 0.5855, 0.8688], ["Se", "8e", 0.0716, 0.6566, 0.39]], "relaxed_in": "r²SCAN+rVV10", "starting_structure": "a measured one from the Crystallography Open Database"}, "values": {"host_band_gap_eV": 2.31, "stable_charges": [1, -1], "further_charges_may_be_stable": true, "transition_levels": [{"charges": "+1/-1", "above_valence_band_eV": 1.63, "below_conduction_band_eV": 0.68}]}, "ground_state": {"method": "r²SCAN+rVV10", "program": "our DFT code", "energy_above_hull_meV_per_atom": 0, "magnetic_order": "none"}, "notes_on_the_results": {"notes": ["VASP then relaxed the perfect cell and three of the defect's structures in HSE06, on the same lattice but without dispersion forces. The perfect cell's atoms moved by up to 0.03 Å, which gained 0.04 eV, and the defect's structures were given the same moves beforehand. The valence-band top is the perfect cell's highest level, moved by r²SCAN's step from its k-point to the true top. The gap of 2.31 eV is HSE06's by our DFT code on r²SCAN's structure, plus the 0.04 eV by which relaxing widened it at the cell's k-point.", "With r²SCAN+rVV10, VASP also relaxed the states that are stable or nearly so in a larger supercell, of 96 atoms whose images lie 14.4 Å apart, and corrected them likewise. That changed their energies by −0.04 eV at +1, −0.07 eV at 0 and +0.04 eV at −1. HSE06 wasn't run in that cell, and its energies at those charges are given the same changes.", "As the Fermi level rises through the gap, the defect's charge goes from +1 to −1. (+1/−1) lies 1.63 eV above the valence-band top and 0.68 eV below the conduction-band bottom. It takes more than one electron at once, but there the charge 0 lies 0.05 eV higher, so near that a negative U isn't shown.", "Counting from the valence-band top, the study from r²SCAN+rVV10's energies, in HSE06's gap of 2.27 eV on r²SCAN's structure, has (+1/−1) at 1.50 eV.", "At a charge of +1, it has 2 Ge at 2.45 to 2.55 Å, where Se had 2 Ge at 2.36 Å. At a charge of −1, it has 1 Ge at 2.34 Å, where Se had 2 Ge at 2.36 Å, and one Ge atom has moved 1.6 Å away from the defect's site.", "The defect's own relaxation in HSE06 gained 0.04 eV at +1, 0.03 eV at 0 and 0.04 eV at −1.", "The following capture's numbers are only for information, and aren't settled, since one of its two states isn't counted as stable. At a charge of −1 the defect can capture a hole from the valence-band top, which frees 1.58 eV. The atoms then move, by 16.1 amu^½ Å in mass-weighted distance, and give 0.29 eV to phonons, so the emission peaks at 1.30 eV. Of that relaxation, 0.04 eV is the correction for the cell's size, mostly for the ions' polarisation beyond it. The motion and its forces are only those within the cell. By the forces that set off that motion, the phonons' mean energy is 18 meV, and so the Huang–Rhys factor is 16. That makes the band 0.17 eV wide at half its height in the cold, and 0.29 eV at 300 K. The two states' parabolas cross 1.5 eV up, which is the classical barrier to capture without light. Any error in HSE06's gap passes into these energies. This capture is at the level (0/−1), 1.58 eV above the valence-band top and 0.72 eV below the conduction-band bottom. That isn't among the levels above, since the state at a charge of 0 misses being stable by 0.05 eV where it comes nearest. In that state, with one unpaired electron and 56% of the atoms' spin on one Ge and one Br, it has 2 Ge at 2.44 to 2.76 Å, where Se had 2 Ge at 2.36 Å, and lies 0.4 Å off the site."]}, "run_times": {"this_property": ["Our DFT code, r²SCAN single point (24 atoms, 16 k-points): 13 s on 4 vCPUs (AMD EPYC).", "Our DFT code, r²SCAN single point (24 atoms, 72 k-points): 9 s on 16 vCPUs (AMD EPYC).", "Our DFT code, r²SCAN single point with band energies, 3 runs (24 atoms, 16 k-points): from 11 s (bands at 36 k-points) to 13 s (bands at 52 k-points) on 16 vCPUs (AMD EPYC), summing to 36 s.", "Our DFT code, r²SCAN single point with band energies (24 atoms, 32 k-points, bands at 4 k-points): 28 s on 4 vCPUs (AMD EPYC).", "Our DFT code, HSE06 single point with band energies (24 atoms, 20 k-points, bands at 10 k-points): 6.6 min on 32 vCPUs (AMD EPYC).", "Our DFT code, r²SCAN DFPT Γ-point phonons, permittivity and Born charges with their ground state (24 atoms, 36 k-points, further k-points of its own for the field's response): 2.3 min on 16 vCPUs (AMD EPYC).", "pydefect, finite-size charge corrections, 14 runs: 2 to 3 s each on 4 vCPUs, summing to 32 s.", "Its runs, timed or not, include those on the perfect crystal, and the semilocal search for the defect's structures."]}}